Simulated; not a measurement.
{"formula": "Zn2SnGeN4", "space_group": "Pmn2_1", "property": "large polarons", "method": {"name": "r²SCAN, by Fröhlich's model and Feynman's solution of it, from the band masses, the Born charges and the vibrations at Γ", "program": "dft", "known_error": "In our tests on six simple semiconductors and halides, the electrons' coupling lay within 20% of the value that follows from measurements in five (listed by Devreese, arXiv:cond-mat/0004497) and was half of it in CuCl (whose measured phonon we took from memory), and holes, edges of d or f bands and compounds of Pb, Bi or Po weren't tested."}, "notes": ["Spin–orbit coupling is left out. Where an edge is made of the levels of Sn, other than s levels, it can change that carrier's mass severalfold, and the other values change with the mass.", "Masses are in electron masses, at the polar phonons' energy from each band edge, and α is the Fröhlich coupling. The model leaves out short-range forces, which can trap a carrier whatever its α."], "caution": "Some of these results are doubtful; see the notes after them.", "structure": {"cell": {"a": 6.487, "b": 5.702, "c": 5.335}, "sites": [["Zn", "4b", 0.2492, 0.166, 0], ["Sn", "2a", 0, 0.3411, 0.5004], ["Ge", "2a", 0, 0.672, 0.0017], ["N", "2a", 0, 0.3608, 0.8885], ["N", "2a", 0, 0.6741, 0.3506], ["N", "4b", 0.2339, 0.8284, 0.8833]], "relaxed_in": "r²SCAN", "starting_structure": "a calculated one from the Alexandria database"}, "values": {"electron_frohlich_coupling": 0.341, "electron_polaron_binding_meV": 27, "electron_polaron_mass_m_e": 0.16, "hole_frohlich_coupling": 0.974, "hole_polaron_binding_meV": 77, "hole_polaron_mass_m_e": 1.3, "mean_longitudinal_polar_phonon_meV": 78}, "ground_state": {"method": "r²SCAN", "program": "dft", "energy_above_hull_meV_per_atom": 11, "magnetic_order": "none"}, "notes_on_the_results": {"notes": ["ε∞ is 6.29 and ε₀ is 11.1, and 1/ε∞ − 1/ε₀, as a mean over directions, is 0.0687. The longitudinal polar modes that screen most lie between 62 and 93 meV.", "Electrons, at Γ: the conductivity mass is 0.15, and α uses ⟨√m⟩² = 0.14. Summed over the polar modes, α is 0.34, and with a mean phonon of 78 meV the length √(ħ/2mω) is 18.7 Å. The polaron is bound by 26.8 meV, and its mass is 0.16.", "Holes, at Γ: the conductivity mass is 0.97, and α uses ⟨√m⟩² = 1.1. Summed over the polar modes, α is 0.97, and with a mean phonon of 78 meV the length √(ħ/2mω) is 6.6 Å. The polaron is bound by 77.0 meV, and its mass is 1.3. With the band's anisotropy, the coupling adds to the polaron's mass, to first order, as α = 1.45 would in a round band. By direction and band, the masses run from about 0.15 to 2.9 or more, so one mass stands for them only roughly. The band is no ellipsoid, and by a rough estimate its warping could change the polaron's mass by a tenth to a fifth.", "Each band within 0.12 eV of an edge is calculated out to 0.4 Å⁻¹ from it, and interpolated smoothly between the calculated directions. The conductivity mass is from the carriers' mean squared speed in those bands, by Boltzmann's weights. Their kT is set to two fifths of the phonons' energy, so that a parabolic band's current would be carried at that energy.", "For the coupling and the range of masses, a band is taken as a parabola in each direction, which understates α and the polaron's mass where it flattens further out. Where it doesn't reach the phonons' energy, the parabola is fitted where it comes nearest to that, and is rough. In the coupling, a split-off band counts by its Boltzmann factor at 300 K, or is left out if it's over 0.04 eV away and flat in some direction. A polaron's mass is the conductivity mass times the factor that Feynman's whole solution gives for the ellipsoid that best fits its band.", "With so narrow a calculated gap, ε∞ and a light band's mass can be far off, and the polarons' values with them.", "The remaining notes are on the crystal's structure and ground state.", "At its size, the gap in r²SCAN is typically 20 to 40% too narrow, by our tests, and can be under half the real one."]}, "run_times": {"this_property": ["r²SCAN DFPT Γ-point phonons, permittivity and Born charges with their ground state (16 atoms, 120 k-points, 720-point k-mesh for the density and further k-points of its own for the field's response): 2.7 min on 16 vCPUs (AMD EPYC).", "r²SCAN single point with band energies, 3 runs (16 atoms, 48 k-points): from 9 s (bands at 7 k-points) to 22 s (bands at 56 k-points) on 4 vCPUs (AMD EPYC), summing to 45 s.", "Together these used 46 vCPU-minutes."]}}